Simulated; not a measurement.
{"formula": "CsBi2Br7", "space_group": "P-1", "property": "orbital make-up of the electronic states", "method": {"name": "r²SCAN+rVV10, with Löwdin's projections of the states", "program": "our DFT code", "known_error": "In our tests on 61 crystals, our DFT code and VASP agreed within 0.05 eV on a centre and 1 point on a share nine times in ten, but another choice of orbitals often changes a share by 10 to 60% of itself, and typically moves a centre by 0.1 eV, or by 0.3 for an early metal's d and 0.7 for a metal's p."}, "notes": ["Our DFT code projects the states on free atoms' orbitals, made orthogonal by Löwdin's method, and our own script averages over energy, so counts and shares are approximate.", "A shell's centre is the mean energy of the middle 80% of its filled states, over all its element's atoms, and its marks are the means around their 10% and 90% points. Its count includes its share of the bonds, so a formally empty shell has one too.", "Energies are from the valence-band top, and states are counted down to −17 eV. A shell may have gaps between its marks, so its centre is a mean and needn't be a level. Weight in a distant band can pull a mark far out, and the centre too.", "The shares of the highest filled and the lowest empty state are means over any states that are degenerate with them. Those within 0.3 eV can differ, since a flatter band nearby can outweigh that state.", "The rest of the states lies in shells that aren't named, such as most elements' outer s, or in no orbital, as between the atoms. Most metals' empty p shells aren't projected on, so their neighbours' counts and shares take in part of that weight.", "The empty d shell of Cs isn't projected on, so the other atoms' shares take in part of that weight.", "These states are calculated without spin–orbit coupling, which would split Bi 6p, Br 4p and Cs 5p.", "The remaining notes are on the crystal's structure and ground state.", "Without spin–orbit coupling, the gap in r²SCAN+rVV10 of a compound of Pb, Bi or Po can be far wider than the real one, as it is in PbTe and Bi₂Te₃.", "With spin–orbit coupling a gap in r²SCAN+rVV10 is usually too narrow, so it needn't be nearer the real one than the gap without."], "values": {"filled_shells": {"Cs 5p": {"electrons_per_atom": 6.0, "centre_eV": -6.65, "lower_mark_eV": -6.7, "upper_mark_eV": -6.6}, "Bi 6s": {"electrons_per_atom": 2.0, "centre_eV": -9.36, "lower_mark_eV": -12.8, "upper_mark_eV": -2.9}, "Bi 6p": {"electrons_per_atom": 2.0, "centre_eV": null, "lower_mark_eV": null, "upper_mark_eV": -2.0}, "Br 4p": {"electrons_per_atom": 5.4, "centre_eV": -1.4, "lower_mark_eV": -3.2, "upper_mark_eV": -0.3}}, "shares_within_0.3_eV_of_the_valence_band_top_percent": {"Br 4p": 91, "Bi 6s": 7, "Bi 6p": 1, "the rest": 1}, "shares_within_0.3_eV_of_the_conduction_band_bottom_percent": {"Bi 6p": 66, "Br 4p": 24, "the rest": 9}, "shares_of_the_highest_filled_state_percent": {"Br 4p": 95, "Bi 6s": 4, "Bi 6p": 1, "the rest": 1}, "shares_of_the_lowest_empty_state_percent": {"Bi 6p": 68, "Br 4p": 23, "the rest": 9}}, "structure": {"cell": {"a": 7.518, "b": 9.559, "c": 10.575, "alpha": 76.04, "beta": 83.9, "gamma": 76.41}, "sites": [["Cs", "2i", 0.1105, 0.1377, 0.1863], ["Bi", "2i", 0.1928, 0.2946, 0.5593], ["Bi", "2i", 0.3723, 0.6404, 0.1254], ["Br", "2i", -0.0054, 0.7655, 0.1735], ["Br", "2i", 0.1309, 0.6245, 0.5717], ["Br", "2i", 0.2299, 0.0118, 0.5526], ["Br", "2i", 0.2514, 0.4861, 0.9504], ["Br", "2i", 0.3666, 0.8794, 0.9295], ["Br", "2i", 0.3981, 0.3423, 0.3247], ["Br", "2i", 0.461, 0.7919, 0.2992]], "relaxed_in": "r²SCAN+rVV10", "starting_structure": "a calculated one from the Materials Project"}, "ground_state": {"method": "r²SCAN+rVV10", "program": "our DFT code", "energy_above_hull_meV_per_atom": 0, "magnetic_order": "none"}, "notes_on_the_results": {"notes": ["Part of Bi 6p lies far down, among the s bands, which pull its lower mark down to −12.4 eV, and can pull its centre too, which comes out at −3.81 eV, so neither is given as a value.", "The highest energy at which Cs 5p holds most of the states is −6.58 eV, and the next band begins 2.65 eV above that."]}, "run_times": {"this_property": ["Our DFT code, r²SCAN+rVV10 single point with density of states (20 atoms, 36 k-points, 288-point k-mesh for the density of states): 91 s on 16 vCPUs (AMD EPYC)."]}}